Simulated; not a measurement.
{"formula": "Cr2FeCo9", "space_group": "P4/mmm", "property": "electric field gradients and quadrupole couplings", "method": {"name": "r²SCAN", "program": "dft", "known_error": "In our tests on 74 crystals, none a known magnet or with a U, 83 quadrupole couplings lay typically 10% from the measured ones, but small ones can be far off, and in four salts with nearly degenerate d orbitals Fe's Mössbauer splittings were mostly 1.6 to 3 times too large."}, "notes": ["The gradients are those of the magnetic state, whose order, uneven filling of the orbitals or slight distortion can give a site a gradient or an asymmetry that the structure's symmetry forbids. An NQR line leaves out the hyperfine field of that order, which would split it.", "The remaining notes are on the crystal's structure and ground state.", "r²SCAN puts the magnetic metals Cr, Fe and Co too low in energy beside many of their compounds, so one that has been made can seem unstable, most of all where that element is among its competing phases.", "r²SCAN can give a metal moments that are too large, or that the real one lacks, and can choose the wrong order."], "caution": "Some of these results are doubtful; see the notes after them.", "values": {"sites": null}, "structure": {"cell": {"a": 3.537, "c": 10.644}, "sites": [["Cr", "2g", 0, 0, 0.3325], ["Fe", "1a", 0, 0, 0], ["Co", "1c", 0.5, 0.5, 0], ["Co", "2e", 0, 0.5, 0.5], ["Co", "2h", 0.5, 0.5, 0.3332], ["Co", "4i", 0, 0.5, 0.167]], "relaxed_in": "r²SCAN", "starting_structure": "a calculated one from the Alexandria database"}, "ground_state": {"method": "r²SCAN", "program": "dft", "energy_above_hull_meV_per_atom": 157, "magnetic_order": "ferrimagnetic"}, "notes_on_the_results": {"notes": ["The gradients are for atoms at rest. Vzz is the tensor's principal value of largest size, in 10²¹ V/m², and η its asymmetry. C_Q is the size of eQVzz/h, for ⁵⁹Co, which has spin 7/2 and Q = +420 mb (Stone, IAEA, INDC(NDS)-0833, 2021). A site's number counts its element's sites in the structure's order. None is given as a value, since a gradient at Co didn't settle.", "At Co1, Vzz = +1.67 along c and η = 0, so ⁵⁹Co has C_Q = 17.0 MHz and its highest NQR line at 3.64 MHz.", "At Co2, Vzz = +2.48 at right angles to c and η = 0.48, so ⁵⁹Co has C_Q = 25.1 MHz and its highest NQR line at 5.26 MHz.", "At Co3, Vzz = +1.14 along c and η = 0, so ⁵⁹Co has C_Q = 11.6 MHz and its highest NQR line at 2.48 MHz.", "The gradient at Co4 didn't settle, since its Vzz of about −0.05 changes by 0.05 on a coarser mesh of k-points.", "By Löwdin's projections, Co1's d orbitals hold 7.77 electrons, and dxy + dx²−y² − (dxz + dyz)/2 − dz² is +0.08, with z along the axis of Vzz; Co2's d orbitals hold 7.83 electrons, and dxy + dx²−y² − (dxz + dyz)/2 − dz² is +0.14, with z along the axis of Vzz; Co3's d orbitals hold 7.82 electrons, and dxy + dx²−y² − (dxz + dyz)/2 − dz² is +0.11, with z along the axis of Vzz. These counts move charge from anions to cations, so they compare only between sites with like neighbours, and to about 0.03 electron. A positive imbalance makes Vzz more positive, but uneven p orbitals, which aren't counted, often outweigh it.", "Vzz at other sites: Cr under 0.005 in size, Fe −0.32.", "At another element's site that isn't called unsure, a coarser mesh of k-points may change the gradient by up to a quarter, or by 0.04 × 10²¹ V/m² where it is small."]}, "run_times": {"this_property": ["r²SCAN single point with electric field gradients, 2 runs (12 atoms, spin-polarised): 55 s (726 k-points) and 97 s (1,352 k-points) on 16 vCPUs (AMD EPYC).", "r²SCAN single point (12 atoms, 726 k-points, spin-polarised): 66 s on 16 vCPUs (AMD EPYC).", "Together these used 58 vCPU-minutes."]}}